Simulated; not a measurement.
{"material": "amorphous Mg₀.₆Y₀.₄O₁.₂ on GaN", "family": "amorphous insulators on GaN and silicon carbide", "design": {"channel": "GaN", "host": "Mg", "guest": "Y", "share": 0.4, "nitrogen": 0}, "what": "one periodic stack of amorphous Mg₀.₆Y₀.₄O₁.₂ and GaN(0001), with two interfaces", "formula": "Ga120Mg33Y22H18N120O75", "method": "Quenched from the melt with the learned potential PET-MAD, and partly relaxed in r²SCAN with the channel's inner planes held. The barriers use this stack's line-up, HSE06 edges for the channel, and dielectric-dependent PBE0 edges for the vibrating glass. The channel is two mirrored halves, whose backs are capped with hydrogen and face each other across a gap.", "check_against_measurements": {"summary": "Barriers for holes were compared with 18 photoemission values from three groups, mostly of simple oxides on GaN. A change of insulator within one group's values was 0.63 eV off, against 1.03 eV for predicting no change, but among the metal oxides alone it was hardly better than predicting no change. Barriers for electrons failed the same check (1.6 eV off, no better than no change), and oxynitrides, the interface's own dipole and the other properties are unchecked.", "properties": {"barrier for holes": {"bar": "missed, with an error in a change of 0.63 eV, where 0.5 was allowed and predicting no change gives 1.03", "least_change_taken_as_resolved": "0.65 eV"}}, "failed": {"barrier for electrons": "an error in a change of 1.63 eV, against a bar of 0.50 and 1.60 for predicting no change"}}, "caveats": ["The hybrid's gaps of these glasses can miss those of real films by about 2 eV either way. Silica's is 9.9 eV against a measured 8.9 (Afanas'ev and Stesmans, 2000), and MgO's barriers on GaN are 2.3 eV for holes and 0.1 for electrons, against a measured 1.2 and 2.8 (Supardan and colleagues, 2019)."], "why_null": "On GaN, this method put the conduction edge about 3 eV too low for MgO, and 1.5 eV too high for an oxide of Al and Ti, so it gives no barrier for electrons for insulators like those.", "caution": "Some of these results are doubtful; see the notes after them.", "against_photoemission": "This very pair wasn't compared. In the check's MgO on GaN, the insulator's conduction edge over the channel's valence edge is 2.91 eV below one group's measured value, and the barrier for holes is 1.12 eV above one group's measured value. This design may miss by another amount.", "quench_ps": 13.8, "barriers_ev": {"electrons": null, "holes": 1.697}, "r2scan_gap_at_one_k_point_ev": 2.071, "largest_force_left_ev_angstrom": 0.085, "structure_from_learned_potential": {"lattice_angstrom": [[9.567, 5.524, 0.0], [-9.567, 5.524, 0.0], [0.0, 0.0, 46.598]], "sites_fractional": [["Ga", 0.9959, 0.4995, 0.6026], ["Ga", 0.1635, 0.833, 0.6007], ["Ga", 0.9984, 0.9987, 0.602], ["Ga", 0.1637, 0.3282, 0.6016], ["Ga", 0.3311, 0.6677, 0.6007], ["Ga", 0.3329, 0.1635, 0.6047], ["Ga", 0.5047, 0.4986, 0.6023], ["Ga", 0.6663, 0.8322, 0.6002], ["Ga", 0.5014, 0.0, 0.6019], ["Ga", 0.6655, 0.3284, 0.6057], ["Ga", 0.827, 0.6607, 0.6015], ["Ga", 0.831, 0.163, 0.6029], ["N", 0.1623, 0.6644, 0.5879], ["N", 0.3333, 0.999, 0.5885], ["N", 0.1674, 0.1637, 0.5887], ["N", 0.333, 0.4979, 0.5893], ["N", 0.4987, 0.8328, 0.5875], ["N", 0.4998, 0.3284, 0.5898], ["N", 0.6656, 0.6653, 0.5871], ["N", 0.8342, 0.0005, 0.5878], ["N", 0.6672, 0.1662, 0.5887], ["N", 0.8285, 0.4949, 0.5888], ["N", 0.9945, 0.8299, 0.5882], ["N", 0.998, 0.3325, 0.5891], ["Ga", 0.1657, 0.6661, 0.5462], ["Ga", 0.3338, 0.0005, 0.5467], ["Ga", 0.1674, 0.1661, 0.5467], ["Ga", 0.3337, 0.4996, 0.5468], ["Ga", 0.4999, 0.8338, 0.546], ["Ga", 0.5003, 0.332, 0.5475], ["Ga", 0.6666, 0.6663, 0.5459], ["Ga", 0.8339, 0.0007, 0.5462], ["Ga", 0.667, 0.1673, 0.5469], ["Ga", 0.8321, 0.4986, 0.5469], ["Ga", 0.9989, 0.8329, 0.5464], ["Ga", 0.9995, 0.3332, 0.5468], ["N", 0.0, 0.5, 0.5326], ["N", 0.1667, 0.8333, 0.5326], ["N", 0.0, 0.0, 0.5326], ["N", 0.1667, 0.3333, 0.5326], ["N", 0.3333, 0.6667, 0.5326], ["N", 0.3333, 0.1667, 0.5326], ["N", 0.5, 0.5, 0.5326], ["N", 0.6667, 0.8333, 0.5326], ["N", 0.5, 0.0, 0.5326], ["N", 0.6667, 0.3333, 0.5326], ["N", 0.8333, 0.6667, 0.5326], ["N", 0.8333, 0.1667, 0.5326], ["Ga", 0.0, 0.5, 0.4906], ["Ga", 0.1667, 0.8333, 0.4906], ["Ga", 0.0, 0.0, 0.4906], ["Ga", 0.1667, 0.3333, 0.4906], ["Ga", 0.3333, 0.6667, 0.4906], ["Ga", 0.3333, 0.1667, 0.4906], ["Ga", 0.5, 0.5, 0.4906], ["Ga", 0.6667, 0.8333, 0.4906], ["Ga", 0.5, 0.0, 0.4906], ["Ga", 0.6667, 0.3333, 0.4906], ["Ga", 0.8333, 0.6667, 0.4906], ["Ga", 0.8333, 0.1667, 0.4906], ["N", 0.1667, 0.6667, 0.4769], ["N", 0.3333, 1.0, 0.4769], ["N", 0.1667, 0.1667, 0.4769], ["N", 0.3333, 0.5, 0.4769], ["N", 0.5, 0.8333, 0.4769], ["N", 0.5, 0.3333, 0.4769], ["N", 0.6667, 0.6667, 0.4769], ["N", 0.8333, 1.0, 0.4769], ["N", 0.6667, 0.1667, 0.4769], ["N", 0.8333, 0.5, 0.4769], ["N", 0.0, 0.8333, 0.4769], ["N", 1.0, 0.3333, 0.4769], ["Ga", 0.1667, 0.6667, 0.4349], ["Ga", 0.3333, 1.0, 0.4349], ["Ga", 0.1667, 0.1667, 0.4349], ["Ga", 0.3333, 0.5, 0.4349], ["Ga", 0.5, 0.8333, 0.4349], ["Ga", 0.5, 0.3333, 0.4349], ["Ga", 0.6667, 0.6667, 0.4349], ["Ga", 0.8333, 1.0, 0.4349], ["Ga", 0.6667, 0.1667, 0.4349], ["Ga", 0.8333, 0.5, 0.4349], ["Ga", 0.0, 0.8333, 0.4349], ["Ga", 1.0, 0.3333, 0.4349], ["N", 0.0, 0.5, 0.4212], ["N", 0.1667, 0.8333, 0.4212], ["N", 0.0, 0.0, 0.4212], ["N", 0.1667, 0.3333, 0.4212], ["N", 0.3333, 0.6667, 0.4212], ["N", 0.3333, 0.1667, 0.4212], ["N", 0.5, 0.5, 0.4212], ["N", 0.6667, 0.8333, 0.4212], ["N", 0.5, 0.0, 0.4212], ["N", 0.6667, 0.3333, 0.4212], ["N", 0.8333, 0.6667, 0.4212], ["N", 0.8333, 0.1667, 0.4212], ["Ga", 0.0, 0.5, 0.3792], ["Ga", 0.1667, 0.8333, 0.3792], ["Ga", 0.0, 0.0, 0.3792], ["Ga", 0.1667, 0.3333, 0.3792], ["Ga", 0.3333, 0.6667, 0.3792], ["Ga", 0.3333, 0.1667, 0.3792], ["Ga", 0.5, 0.5, 0.3792], ["Ga", 0.6667, 0.8333, 0.3792], ["Ga", 0.5, 0.0, 0.3792], ["Ga", 0.6667, 0.3333, 0.3792], ["Ga", 0.8333, 0.6667, 0.3792], ["Ga", 0.8333, 0.1667, 0.3792], ["N", 0.1667, 0.6667, 0.3654], ["N", 0.3333, 1.0, 0.3654], ["N", 0.1667, 0.1667, 0.3654], ["N", 0.3333, 0.5, 0.3654], ["N", 0.5, 0.8333, 0.3654], ["N", 0.5, 0.3333, 0.3654], ["N", 0.6667, 0.6667, 0.3654], ["N", 0.8333, 1.0, 0.3654], ["N", 0.6667, 0.1667, 0.3654], ["N", 0.8333, 0.5, 0.3654], ["N", 0.0, 0.8333, 0.3654], ["N", 1.0, 0.3333, 0.3654], ["H", 0.3333, 1.0, 0.3436], ["H", 0.1667, 0.1667, 0.3436], ["H", 0.3333, 0.5, 0.3436], ["H", 0.5, 0.8333, 0.3436], ["H", 0.6667, 0.6667, 0.3436], ["H", 0.6667, 0.1667, 0.3436], ["H", 0.8333, 0.5, 0.3436], ["H", 0.0, 0.8333, 0.3436], ["H", 1.0, 0.3333, 0.3436], ["Ga", 0.0031, 0.5001, 0.9998], ["Ga", 0.1678, 0.8386, 0.0006], ["Ga", 0.0025, 0.0039, 0.9991], ["Ga", 0.1719, 0.3373, 0.0016], ["Ga", 0.3363, 0.6668, 0.0016], ["Ga", 0.336, 0.1687, 0.9993], ["Ga", 0.5072, 0.5018, 0.0003], ["Ga", 0.6705, 0.8346, 0.0027], ["Ga", 0.4981, 0.9986, 0.0003], ["Ga", 0.665, 0.3296, 0.9994], ["Ga", 0.8388, 0.6704, 0.0006], ["Ga", 0.8331, 0.1693, 0.001], ["N", 0.1668, 0.6671, 0.0135], ["N", 0.3353, 0.0035, 0.0142], ["N", 0.1704, 0.1691, 0.0138], ["N", 0.3397, 0.502, 0.0145], ["N", 0.5016, 0.8343, 0.0145], ["N", 0.5023, 0.3333, 0.0137], ["N", 0.6713, 0.6675, 0.0147], ["N", 0.8363, 0.0043, 0.0144], ["N", 0.6652, 0.1656, 0.0141], ["N", 0.835, 0.4983, 0.0127], ["N", 0.0013, 0.8377, 0.0141], ["N", 0.0026, 0.3356, 0.0139], ["Ga", 0.1664, 0.6667, 0.0556], ["Ga", 0.3338, 0.0009, 0.0558], ["Ga", 0.1673, 0.1664, 0.0556], ["Ga", 0.3346, 0.5003, 0.0561], ["Ga", 0.5002, 0.8339, 0.0561], ["Ga", 0.5001, 0.3329, 0.0555], ["Ga", 0.6672, 0.6663, 0.0561], ["Ga", 0.8345, 0.0009, 0.0559], ["Ga", 0.6663, 0.1665, 0.0558], ["Ga", 0.8334, 0.4995, 0.0553], ["Ga", 0.0001, 0.8343, 0.0557], ["Ga", 0.0003, 0.3338, 0.0559], ["N", 0.0, 0.5, 0.0695], ["N", 0.1667, 0.8333, 0.0695], ["N", 0.0, 0.0, 0.0695], ["N", 0.1667, 0.3333, 0.0695], ["N", 0.3333, 0.6667, 0.0695], ["N", 0.3333, 0.1667, 0.0695], ["N", 0.5, 0.5, 0.0695], ["N", 0.6667, 0.8333, 0.0695], ["N", 0.5, 0.0, 0.0695], ["N", 0.6667, 0.3333, 0.0695], ["N", 0.8333, 0.6667, 0.0695], ["N", 0.8333, 0.1667, 0.0695], ["Ga", 0.0, 0.5, 0.1115], ["Ga", 0.1667, 0.8333, 0.1115], ["Ga", 0.0, 0.0, 0.1115], ["Ga", 0.1667, 0.3333, 0.1115], ["Ga", 0.3333, 0.6667, 0.1115], ["Ga", 0.3333, 0.1667, 0.1115], ["Ga", 0.5, 0.5, 0.1115], ["Ga", 0.6667, 0.8333, 0.1115], ["Ga", 0.5, 0.0, 0.1115], ["Ga", 0.6667, 0.3333, 0.1115], ["Ga", 0.8333, 0.6667, 0.1115], ["Ga", 0.8333, 0.1667, 0.1115], ["N", 0.1667, 0.6667, 0.1252], ["N", 0.3333, 1.0, 0.1252], ["N", 0.1667, 0.1667, 0.1252], ["N", 0.3333, 0.5, 0.1252], ["N", 0.5, 0.8333, 0.1252], ["N", 0.5, 0.3333, 0.1252], ["N", 0.6667, 0.6667, 0.1252], ["N", 0.8333, 1.0, 0.1252], ["N", 0.6667, 0.1667, 0.1252], ["N", 0.8333, 0.5, 0.1252], ["N", 0.0, 0.8333, 0.1252], ["N", 1.0, 0.3333, 0.1252], ["Ga", 0.1667, 0.6667, 0.1672], ["Ga", 0.3333, 1.0, 0.1672], ["Ga", 0.1667, 0.1667, 0.1672], ["Ga", 0.3333, 0.5, 0.1672], ["Ga", 0.5, 0.8333, 0.1672], ["Ga", 0.5, 0.3333, 0.1672], ["Ga", 0.6667, 0.6667, 0.1672], ["Ga", 0.8333, 1.0, 0.1672], ["Ga", 0.6667, 0.1667, 0.1672], ["Ga", 0.8333, 0.5, 0.1672], ["Ga", 0.0, 0.8333, 0.1672], ["Ga", 1.0, 0.3333, 0.1672], ["N", 0.0, 0.5, 0.1809], ["N", 0.1667, 0.8333, 0.1809], ["N", 0.0, 0.0, 0.1809], ["N", 0.1667, 0.3333, 0.1809], ["N", 0.3333, 0.6667, 0.1809], ["N", 0.3333, 0.1667, 0.1809], ["N", 0.5, 0.5, 0.1809], ["N", 0.6667, 0.8333, 0.1809], ["N", 0.5, 0.0, 0.1809], ["N", 0.6667, 0.3333, 0.1809], ["N", 0.8333, 0.6667, 0.1809], ["N", 0.8333, 0.1667, 0.1809], ["Ga", 0.0, 0.5, 0.2229], ["Ga", 0.1667, 0.8333, 0.2229], ["Ga", 0.0, 0.0, 0.2229], ["Ga", 0.1667, 0.3333, 0.2229], ["Ga", 0.3333, 0.6667, 0.2229], ["Ga", 0.3333, 0.1667, 0.2229], ["Ga", 0.5, 0.5, 0.2229], ["Ga", 0.6667, 0.8333, 0.2229], ["Ga", 0.5, 0.0, 0.2229], ["Ga", 0.6667, 0.3333, 0.2229], ["Ga", 0.8333, 0.6667, 0.2229], ["Ga", 0.8333, 0.1667, 0.2229], ["N", 0.1667, 0.6667, 0.2367], ["N", 0.3333, 1.0, 0.2367], ["N", 0.1667, 0.1667, 0.2367], ["N", 0.3333, 0.5, 0.2367], ["N", 0.5, 0.8333, 0.2367], ["N", 0.5, 0.3333, 0.2367], ["N", 0.6667, 0.6667, 0.2367], ["N", 0.8333, 1.0, 0.2367], ["N", 0.6667, 0.1667, 0.2367], ["N", 0.8333, 0.5, 0.2367], ["N", 0.0, 0.8333, 0.2367], ["N", 1.0, 0.3333, 0.2367], ["H", 0.3333, 1.0, 0.2586], ["H", 0.1667, 0.1667, 0.2586], ["H", 0.3333, 0.5, 0.2586], ["H", 0.5, 0.8333, 0.2586], ["H", 0.6667, 0.6667, 0.2586], ["H", 0.6667, 0.1667, 0.2586], ["H", 0.8333, 0.5, 0.2586], ["H", 0.0, 0.8333, 0.2586], ["H", 1.0, 0.3333, 0.2586], ["O", 0.3137, 0.8408, 0.6887], ["Y", 0.9761, 0.7369, 0.7867], ["Mg", 0.6223, 0.8628, 0.8862], ["Mg", 0.6901, 0.9965, 0.8241], ["Y", 0.9635, 0.3513, 0.78], ["O", 0.173, 0.5274, 0.7546], ["Mg", 0.1622, 0.6808, 0.6592], ["O", 0.4769, 0.6665, 0.9151], ["O", 0.2176, 0.1364, 0.8069], ["O", 0.5187, 0.504, 0.9607], ["O", 0.8321, 0.1832, 0.9611], ["O", 0.9838, 0.9439, 0.7734], ["Mg", 0.3527, 0.9794, 0.722], ["Mg", 0.5077, 0.3306, 0.9351], ["O", 0.3164, 0.3387, 0.6908], ["O", 0.3656, 0.0433, 0.7676], ["Y", 0.3235, 0.0033, 0.8145], ["O", 0.9217, 0.5141, 0.8048], ["Y", 0.3472, 0.5048, 0.6614], ["O", 0.7589, 0.6545, 0.7789], ["Mg", 0.5118, 0.8319, 0.9446], ["O", 0.7311, 0.983, 0.7474], ["O", 0.4037, 0.8294, 0.7429], ["O", 0.1877, 0.0108, 0.896], ["Mg", 0.8328, 0.0172, 0.9453], ["O", 0.0165, 0.2018, 0.9111], ["Mg", 0.4543, 0.3022, 0.7081], ["O", 0.5128, 0.6826, 0.6844], ["O", 0.5245, 0.5137, 0.6411], ["O", 0.6835, 0.9952, 0.9187], ["Y", 0.995, 0.1024, 0.8065], ["O", 0.9411, 0.6405, 0.8738], ["Mg", 0.2423, 0.4788, 0.8332], ["Mg", 0.8288, 0.4936, 0.9476], ["O", 0.842, 0.6613, 0.961], ["O", 0.1575, 0.3177, 0.6417], ["O", 0.5255, 0.1664, 0.9095], ["O", 0.491, 0.7117, 0.8606], ["Mg", 0.7781, 0.8502, 0.7694], ["O", 0.6831, 0.3196, 0.6451], ["O", 0.9915, 0.9901, 0.642], ["Mg", 0.8311, 0.1143, 0.7153], ["O", 0.72, 0.2892, 0.7669], ["O", 0.6785, 0.8381, 0.9631], ["O", 0.6841, 0.04, 0.8633], ["O", 0.6654, 0.8352, 0.6392], ["Mg", 0.0013, 0.829, 0.715], ["Y", 0.3263, 0.0009, 0.9318], ["O", 0.3712, 0.6211, 0.8081], ["O", 0.0684, 0.2335, 0.764], ["O", 0.0054, 0.4983, 0.9568], ["O", 0.6525, 0.4583, 0.7148], ["O", 0.1538, 0.8348, 0.6402], ["O", 0.4906, 0.2024, 0.8317], ["O", 0.0105, 0.6805, 0.6893], ["O", 0.269, 0.7818, 0.9121], ["O", 0.9758, 0.0573, 0.8556], ["Mg", 0.6898, 0.3093, 0.726], ["O", 0.7526, 0.3467, 0.8557], ["O", 0.83, 0.1529, 0.6429], ["O", 0.3676, 0.3306, 0.7448], ["O", 0.3355, 0.1746, 0.959], ["Y", 0.9761, 0.4774, 0.8469], ["O", 0.078, 0.8442, 0.8297], ["O", 0.6778, 0.9918, 0.6887], ["O", 0.052, 0.3502, 0.8228], ["Y", 0.8705, 0.8142, 0.8541], ["Y", 0.1619, 0.1423, 0.6715], ["Mg", 0.1786, 0.6815, 0.9477], ["Y", 0.2093, 0.1114, 0.7575], ["O", 0.5046, 0.9301, 0.8058], ["O", 0.4938, 0.9899, 0.9606], ["Mg", 0.6696, 0.6865, 0.6611], ["Y", 0.1728, 0.6729, 0.7207], ["Y", 0.5836, 0.6403, 0.8099], ["O", 0.3247, 0.3747, 0.8511], ["O", 0.528, 0.4303, 0.7956], ["O", 0.3375, 0.6639, 0.9619], ["O", 0.1868, 0.0221, 0.7115], ["O", 0.0175, 0.1934, 0.6989], ["O", 0.8219, 0.3024, 0.6987], ["O", 0.3199, 0.1391, 0.6441], ["O", 0.1775, 0.8422, 0.9621], ["O", 0.1986, 0.6011, 0.8591], ["O", 0.5508, 0.6799, 0.7591], ["Mg", 0.3567, 0.5043, 0.944], ["O", 0.6704, 0.5832, 0.8487], ["Mg", 0.5727, 0.5055, 0.753], ["Y", 0.1588, 0.8163, 0.8742], ["O", 0.7642, 0.8639, 0.8161], ["Mg", 0.3646, 0.6693, 0.7691], ["Mg", 0.5028, 0.8356, 0.6585], ["O", 0.1739, 0.5087, 0.6922], ["Mg", 0.3389, 0.6861, 0.8889], ["O", 0.8149, 0.6519, 0.6417], ["Mg", 0.6612, 0.1477, 0.666], ["Mg", 0.9782, 0.8124, 0.6572], ["Mg", 0.3832, 0.297, 0.8196], ["Mg", 0.6506, 0.1435, 0.9388], ["O", 0.8541, 0.8329, 0.689], ["Y", 0.5708, 0.8145, 0.7199], ["O", 0.9952, 0.5092, 0.6429], ["O", 0.3563, 0.907, 0.8535], ["Mg", 0.821, 0.9785, 0.6614], ["O", 0.5151, 0.1557, 0.7109], ["Y", 0.5867, 0.0493, 0.7678], ["Y", 0.1738, 0.1882, 0.8799], ["O", 0.8103, 0.1421, 0.7984], ["Y", 0.4903, 0.5208, 0.8811], ["Y", 0.6824, 0.3742, 0.8079], ["Y", 0.8039, 0.4959, 0.6732], ["Mg", 0.0076, 0.3225, 0.9439], ["Mg", 0.8559, 0.0889, 0.8848], ["O", 0.7777, 0.8242, 0.8943], ["Y", 0.6996, 0.6889, 0.935], ["Mg", 0.7475, 0.4983, 0.8754], ["O", 0.326, 0.6788, 0.6403], ["O", 0.1797, 0.3541, 0.9618], ["Mg", 0.5791, 0.1503, 0.8674], ["O", 0.3329, 0.3473, 0.9127], ["O", 0.6655, 0.3232, 0.9591], ["O", 0.5043, 0.0008, 0.6419], ["O", 0.0778, 0.7654, 0.747], ["Y", 0.1958, 0.3675, 0.7272], ["Mg", 0.1721, 0.1892, 0.944], ["Y", 0.9925, 0.3347, 0.6665], ["Mg", 0.3969, 0.7754, 0.8333], ["O", 0.6481, 0.4945, 0.9095], ["O", 0.0033, 0.0314, 0.9605], ["Mg", 0.3314, 0.9772, 0.6577]]}, "structure_after_r2scan": {"lattice_angstrom": [[9.567, 5.524, 0.0], [-9.567, 5.524, 0.0], [0.0, 0.0, 46.598]], "sites_fractional": [["Ga", 0.9959, 0.4994, 0.6023], ["Ga", 0.1631, 0.8319, 0.6002], ["Ga", 0.9988, 0.9985, 0.6018], ["Ga", 0.1645, 0.3289, 0.6017], ["Ga", 0.3311, 0.667, 0.6007], ["Ga", 0.3326, 0.163, 0.6046], ["Ga", 0.5043, 0.499, 0.6023], ["Ga", 0.667, 0.8318, 0.5998], ["Ga", 0.5007, 0.9992, 0.6011], ["Ga", 0.6657, 0.3284, 0.6047], ["Ga", 0.8267, 0.6603, 0.6012], ["Ga", 0.832, 0.1628, 0.6021], ["N", 0.1627, 0.664, 0.5877], ["N", 0.3328, 0.9987, 0.5883], ["N", 0.1676, 0.1641, 0.5887], ["N", 0.3331, 0.4979, 0.5891], ["N", 0.499, 0.8323, 0.5875], ["N", 0.4995, 0.3286, 0.5898], ["N", 0.6655, 0.6648, 0.5869], ["N", 0.8346, 0.0, 0.5875], ["N", 0.6674, 0.1655, 0.5884], ["N", 0.8288, 0.4951, 0.5885], ["N", 0.9946, 0.8297, 0.5881], ["N", 0.9988, 0.3327, 0.589], ["Ga", 0.1658, 0.6661, 0.5462], ["Ga", 0.3336, 0.0007, 0.5466], ["Ga", 0.1674, 0.1663, 0.5468], ["Ga", 0.3337, 0.4996, 0.5468], ["Ga", 0.4999, 0.8336, 0.546], ["Ga", 0.5001, 0.3322, 0.5475], ["Ga", 0.6665, 0.6662, 0.5458], ["Ga", 0.834, 0.0005, 0.5461], ["Ga", 0.6671, 0.1672, 0.5467], ["Ga", 0.8323, 0.4988, 0.5467], ["Ga", 0.9987, 0.8328, 0.5463], ["Ga", 0.9998, 0.3334, 0.5468], ["N", 0.0, 0.5, 0.5326], ["N", 0.1667, 0.8333, 0.5326], ["N", 0.0, 0.0, 0.5326], ["N", 0.1667, 0.3333, 0.5326], ["N", 0.3333, 0.6667, 0.5326], ["N", 0.3333, 0.1667, 0.5326], ["N", 0.5, 0.5, 0.5326], ["N", 0.6667, 0.8333, 0.5326], ["N", 0.5, 0.0, 0.5326], ["N", 0.6667, 0.3333, 0.5326], ["N", 0.8333, 0.6667, 0.5326], ["N", 0.8333, 0.1667, 0.5326], ["Ga", 0.0, 0.5, 0.4906], ["Ga", 0.1667, 0.8333, 0.4906], ["Ga", 0.0, 0.0, 0.4906], ["Ga", 0.1667, 0.3333, 0.4906], ["Ga", 0.3333, 0.6667, 0.4906], ["Ga", 0.3333, 0.1667, 0.4906], ["Ga", 0.5, 0.5, 0.4906], ["Ga", 0.6667, 0.8333, 0.4906], ["Ga", 0.5, 0.0, 0.4906], ["Ga", 0.6667, 0.3333, 0.4906], ["Ga", 0.8333, 0.6667, 0.4906], ["Ga", 0.8333, 0.1667, 0.4906], ["N", 0.1667, 0.6667, 0.4769], ["N", 0.3333, 1.0, 0.4769], ["N", 0.1667, 0.1667, 0.4769], ["N", 0.3333, 0.5, 0.4769], ["N", 0.5, 0.8333, 0.4769], ["N", 0.5, 0.3333, 0.4769], ["N", 0.6667, 0.6667, 0.4769], ["N", 0.8333, 1.0, 0.4769], ["N", 0.6667, 0.1667, 0.4769], ["N", 0.8333, 0.5, 0.4769], ["N", 0.0, 0.8333, 0.4769], ["N", 1.0, 0.3333, 0.4769], ["Ga", 0.1667, 0.6667, 0.4349], ["Ga", 0.3333, 1.0, 0.4349], ["Ga", 0.1667, 0.1667, 0.4349], ["Ga", 0.3333, 0.5, 0.4349], ["Ga", 0.5, 0.8333, 0.4349], ["Ga", 0.5, 0.3333, 0.4349], ["Ga", 0.6667, 0.6667, 0.4349], ["Ga", 0.8333, 1.0, 0.4349], ["Ga", 0.6667, 0.1667, 0.4349], ["Ga", 0.8333, 0.5, 0.4349], ["Ga", 0.0, 0.8333, 0.4349], ["Ga", 1.0, 0.3333, 0.4349], ["N", 0.0, 0.5, 0.4212], ["N", 0.1667, 0.8333, 0.4212], ["N", 0.0, 0.0, 0.4212], ["N", 0.1667, 0.3333, 0.4212], ["N", 0.3333, 0.6667, 0.4212], ["N", 0.3333, 0.1667, 0.4212], ["N", 0.5, 0.5, 0.4212], ["N", 0.6667, 0.8333, 0.4212], ["N", 0.5, 0.0, 0.4212], ["N", 0.6667, 0.3333, 0.4212], ["N", 0.8333, 0.6667, 0.4212], ["N", 0.8333, 0.1667, 0.4212], ["Ga", 0.0, 0.5, 0.3792], ["Ga", 0.1667, 0.8333, 0.3792], ["Ga", 0.0, 0.0, 0.3792], ["Ga", 0.1667, 0.3333, 0.3792], ["Ga", 0.3333, 0.6667, 0.3792], ["Ga", 0.3333, 0.1667, 0.3792], ["Ga", 0.5, 0.5, 0.3792], ["Ga", 0.6667, 0.8333, 0.3792], ["Ga", 0.5, 0.0, 0.3792], ["Ga", 0.6667, 0.3333, 0.3792], ["Ga", 0.8333, 0.6667, 0.3792], ["Ga", 0.8333, 0.1667, 0.3792], ["N", 0.1667, 0.6667, 0.3654], ["N", 0.3333, 1.0, 0.3654], ["N", 0.1667, 0.1667, 0.3654], ["N", 0.3333, 0.5, 0.3654], ["N", 0.5, 0.8333, 0.3654], ["N", 0.5, 0.3333, 0.3654], ["N", 0.6667, 0.6667, 0.3654], ["N", 0.8333, 1.0, 0.3654], ["N", 0.6667, 0.1667, 0.3654], ["N", 0.8333, 0.5, 0.3654], ["N", 0.0, 0.8333, 0.3654], ["N", 1.0, 0.3333, 0.3654], ["H", 0.3333, 1.0, 0.3436], ["H", 0.1667, 0.1667, 0.3436], ["H", 0.3333, 0.5, 0.3436], ["H", 0.5, 0.8333, 0.3436], ["H", 0.6667, 0.6667, 0.3436], ["H", 0.6667, 0.1667, 0.3436], ["H", 0.8333, 0.5, 0.3436], ["H", 0.0, 0.8333, 0.3436], ["H", 1.0, 0.3333, 0.3436], ["Ga", 0.0023, 0.5011, 0.9997], ["Ga", 0.1673, 0.8401, 0.0005], ["Ga", 0.0021, 0.0054, 0.9985], ["Ga", 0.1713, 0.338, 0.0015], ["Ga", 0.3354, 0.6671, 0.0016], ["Ga", 0.3358, 0.1695, 0.9992], ["Ga", 0.5061, 0.5023, 0.0001], ["Ga", 0.6698, 0.8354, 0.0023], ["Ga", 0.4976, 0.9991, 0.0], ["Ga", 0.6642, 0.3301, 0.9992], ["Ga", 0.8382, 0.6715, 0.0004], ["Ga", 0.8323, 0.1702, 0.0008], ["N", 0.1662, 0.6682, 0.0134], ["N", 0.3354, 0.0044, 0.0141], ["N", 0.1699, 0.1697, 0.0136], ["N", 0.339, 0.5025, 0.0145], ["N", 0.5012, 0.8349, 0.0143], ["N", 0.502, 0.3343, 0.0136], ["N", 0.6706, 0.6684, 0.0144], ["N", 0.8359, 0.005, 0.014], ["N", 0.6646, 0.1661, 0.0139], ["N", 0.8345, 0.4993, 0.0126], ["N", 0.0007, 0.8391, 0.0138], ["N", 0.0021, 0.3365, 0.0137], ["Ga", 0.1662, 0.6668, 0.0556], ["Ga", 0.3339, 0.0011, 0.0557], ["Ga", 0.1671, 0.1665, 0.0554], ["Ga", 0.3345, 0.5003, 0.056], ["Ga", 0.5002, 0.834, 0.056], ["Ga", 0.5, 0.3331, 0.0554], ["Ga", 0.6671, 0.6665, 0.056], ["Ga", 0.8345, 0.001, 0.0557], ["Ga", 0.666, 0.1665, 0.0557], ["Ga", 0.8333, 0.4996, 0.0552], ["Ga", 1.0, 0.8346, 0.0555], ["Ga", 0.0002, 0.3339, 0.0558], ["N", 0.0, 0.5, 0.0695], ["N", 0.1667, 0.8333, 0.0695], ["N", 0.0, 0.0, 0.0695], ["N", 0.1667, 0.3333, 0.0695], ["N", 0.3333, 0.6667, 0.0695], ["N", 0.3333, 0.1667, 0.0695], ["N", 0.5, 0.5, 0.0695], ["N", 0.6667, 0.8333, 0.0695], ["N", 0.5, 0.0, 0.0695], ["N", 0.6667, 0.3333, 0.0695], ["N", 0.8333, 0.6667, 0.0695], ["N", 0.8333, 0.1667, 0.0695], ["Ga", 0.0, 0.5, 0.1115], ["Ga", 0.1667, 0.8333, 0.1115], ["Ga", 0.0, 0.0, 0.1115], ["Ga", 0.1667, 0.3333, 0.1115], ["Ga", 0.3333, 0.6667, 0.1115], ["Ga", 0.3333, 0.1667, 0.1115], ["Ga", 0.5, 0.5, 0.1115], ["Ga", 0.6667, 0.8333, 0.1115], ["Ga", 0.5, 0.0, 0.1115], ["Ga", 0.6667, 0.3333, 0.1115], ["Ga", 0.8333, 0.6667, 0.1115], ["Ga", 0.8333, 0.1667, 0.1115], ["N", 0.1667, 0.6667, 0.1252], ["N", 0.3333, 1.0, 0.1252], ["N", 0.1667, 0.1667, 0.1252], ["N", 0.3333, 0.5, 0.1252], ["N", 0.5, 0.8333, 0.1252], ["N", 0.5, 0.3333, 0.1252], ["N", 0.6667, 0.6667, 0.1252], ["N", 0.8333, 1.0, 0.1252], ["N", 0.6667, 0.1667, 0.1252], ["N", 0.8333, 0.5, 0.1252], ["N", 0.0, 0.8333, 0.1252], ["N", 1.0, 0.3333, 0.1252], ["Ga", 0.1667, 0.6667, 0.1672], ["Ga", 0.3333, 1.0, 0.1672], ["Ga", 0.1667, 0.1667, 0.1672], ["Ga", 0.3333, 0.5, 0.1672], ["Ga", 0.5, 0.8333, 0.1672], ["Ga", 0.5, 0.3333, 0.1672], ["Ga", 0.6667, 0.6667, 0.1672], ["Ga", 0.8333, 1.0, 0.1672], ["Ga", 0.6667, 0.1667, 0.1672], ["Ga", 0.8333, 0.5, 0.1672], ["Ga", 0.0, 0.8333, 0.1672], ["Ga", 1.0, 0.3333, 0.1672], ["N", 0.0, 0.5, 0.1809], ["N", 0.1667, 0.8333, 0.1809], ["N", 0.0, 0.0, 0.1809], ["N", 0.1667, 0.3333, 0.1809], ["N", 0.3333, 0.6667, 0.1809], ["N", 0.3333, 0.1667, 0.1809], ["N", 0.5, 0.5, 0.1809], ["N", 0.6667, 0.8333, 0.1809], ["N", 0.5, 0.0, 0.1809], ["N", 0.6667, 0.3333, 0.1809], ["N", 0.8333, 0.6667, 0.1809], ["N", 0.8333, 0.1667, 0.1809], ["Ga", 0.0, 0.5, 0.2229], ["Ga", 0.1667, 0.8333, 0.2229], ["Ga", 0.0, 0.0, 0.2229], ["Ga", 0.1667, 0.3333, 0.2229], ["Ga", 0.3333, 0.6667, 0.2229], ["Ga", 0.3333, 0.1667, 0.2229], ["Ga", 0.5, 0.5, 0.2229], ["Ga", 0.6667, 0.8333, 0.2229], ["Ga", 0.5, 0.0, 0.2229], ["Ga", 0.6667, 0.3333, 0.2229], ["Ga", 0.8333, 0.6667, 0.2229], ["Ga", 0.8333, 0.1667, 0.2229], ["N", 0.1667, 0.6667, 0.2367], ["N", 0.3333, 1.0, 0.2367], ["N", 0.1667, 0.1667, 0.2367], ["N", 0.3333, 0.5, 0.2367], ["N", 0.5, 0.8333, 0.2367], ["N", 0.5, 0.3333, 0.2367], ["N", 0.6667, 0.6667, 0.2367], ["N", 0.8333, 1.0, 0.2367], ["N", 0.6667, 0.1667, 0.2367], ["N", 0.8333, 0.5, 0.2367], ["N", 0.0, 0.8333, 0.2367], ["N", 1.0, 0.3333, 0.2367], ["H", 0.3333, 1.0, 0.2586], ["H", 0.1667, 0.1667, 0.2586], ["H", 0.3333, 0.5, 0.2586], ["H", 0.5, 0.8333, 0.2586], ["H", 0.6667, 0.6667, 0.2586], ["H", 0.6667, 0.1667, 0.2586], ["H", 0.8333, 0.5, 0.2586], ["H", 0.0, 0.8333, 0.2586], ["H", 1.0, 0.3333, 0.2586], ["O", 0.3101, 0.8424, 0.6891], ["Y", 0.9684, 0.7431, 0.7863], ["Mg", 0.6232, 0.8687, 0.8852], ["Mg", 0.6825, 0.0023, 0.8228], ["Y", 0.9568, 0.3544, 0.7806], ["O", 0.1645, 0.527, 0.7543], ["Mg", 0.1613, 0.6779, 0.6595], ["O", 0.471, 0.6672, 0.915], ["O", 0.2108, 0.1436, 0.808], ["O", 0.5154, 0.5049, 0.9605], ["O", 0.8309, 0.1848, 0.961], ["O", 0.9752, 0.9486, 0.7735], ["Mg", 0.3336, 0.9746, 0.7235], ["Mg", 0.5054, 0.3316, 0.9347], ["O", 0.3139, 0.3371, 0.6916], ["O", 0.3407, 0.0342, 0.7694], ["Y", 0.3153, 0.0101, 0.8159], ["O", 0.9176, 0.5227, 0.8048], ["Y", 0.3483, 0.5066, 0.6629], ["O", 0.7518, 0.662, 0.7778], ["Mg", 0.5084, 0.8311, 0.9443], ["O", 0.7157, 0.9898, 0.7468], ["O", 0.3845, 0.8288, 0.7436], ["O", 0.186, 0.017, 0.8962], ["Mg", 0.8309, 0.0192, 0.945], ["O", 0.0151, 0.2164, 0.9097], ["Mg", 0.4467, 0.2977, 0.7114], ["O", 0.514, 0.6874, 0.685], ["O", 0.5228, 0.5172, 0.6411], ["O", 0.6875, 0.0013, 0.9176], ["Y", 0.9873, 0.1064, 0.8075], ["O", 0.9377, 0.6471, 0.8737], ["Mg", 0.2392, 0.4876, 0.8337], ["Mg", 0.8266, 0.4946, 0.9476], ["O", 0.8397, 0.662, 0.9609], ["O", 0.1595, 0.3207, 0.6419], ["O", 0.5232, 0.1677, 0.9096], ["O", 0.4878, 0.717, 0.8601], ["Mg", 0.7692, 0.8598, 0.7688], ["O", 0.6829, 0.3177, 0.644], ["O", 0.9926, 0.9902, 0.6417], ["Mg", 0.8211, 0.1186, 0.7147], ["O", 0.718, 0.2979, 0.7682], ["O", 0.6765, 0.8403, 0.9627], ["O", 0.6794, 0.0441, 0.8622], ["O", 0.668, 0.836, 0.6388], ["Mg", 0.9931, 0.8284, 0.7144], ["Y", 0.3249, 0.0035, 0.9314], ["O", 0.3659, 0.6282, 0.8081], ["O", 0.0631, 0.2359, 0.7643], ["O", 0.0043, 0.5005, 0.9565], ["O", 0.6458, 0.4562, 0.714], ["O", 0.1523, 0.8308, 0.6397], ["O", 0.4865, 0.2119, 0.8317], ["O", 0.0055, 0.6785, 0.6887], ["O", 0.2673, 0.7852, 0.9123], ["O", 0.9692, 0.0594, 0.8567], ["Mg", 0.6914, 0.3159, 0.7271], ["O", 0.7511, 0.3517, 0.856], ["O", 0.8336, 0.1536, 0.642], ["O", 0.3591, 0.3322, 0.7459], ["O", 0.3356, 0.1762, 0.959], ["Y", 0.9734, 0.4859, 0.8465], ["O", 0.0759, 0.8492, 0.8298], ["O", 0.6739, 0.9928, 0.6871], ["O", 0.0497, 0.3593, 0.8232], ["Y", 0.8661, 0.8174, 0.854], ["Y", 0.1609, 0.1435, 0.6717], ["Mg", 0.178, 0.6844, 0.9479], ["Y", 0.1968, 0.1134, 0.7589], ["O", 0.4969, 0.9379, 0.8052], ["O", 0.4933, 0.9904, 0.9602], ["Mg", 0.6703, 0.6889, 0.6618], ["Y", 0.1632, 0.6717, 0.7209], ["Y", 0.5781, 0.6473, 0.8096], ["O", 0.3221, 0.3839, 0.8514], ["O", 0.5225, 0.4379, 0.7951], ["O", 0.3354, 0.6647, 0.962], ["O", 0.1805, 0.0235, 0.7116], ["O", 0.0104, 0.1918, 0.6986], ["O", 0.815, 0.3017, 0.6979], ["O", 0.3172, 0.1359, 0.6441], ["O", 0.1761, 0.8447, 0.962], ["O", 0.1963, 0.6135, 0.859], ["O", 0.5413, 0.6863, 0.7583], ["Mg", 0.3533, 0.5045, 0.9436], ["O", 0.667, 0.5831, 0.8475], ["Mg", 0.5686, 0.5139, 0.7529], ["Y", 0.1557, 0.8203, 0.8745], ["O", 0.758, 0.8691, 0.8159], ["Mg", 0.3546, 0.6715, 0.7694], ["Mg", 0.5065, 0.8364, 0.6578], ["O", 0.1709, 0.5109, 0.6919], ["Mg", 0.3378, 0.6921, 0.8887], ["O", 0.8133, 0.6506, 0.6412], ["Mg", 0.6672, 0.146, 0.6626], ["Mg", 0.9777, 0.8106, 0.6568], ["Mg", 0.378, 0.3057, 0.8195], ["Mg", 0.6495, 0.1455, 0.9386], ["O", 0.8527, 0.8323, 0.6878], ["Y", 0.5537, 0.8221, 0.7198], ["O", 0.9941, 0.5079, 0.6424], ["O", 0.3566, 0.9174, 0.8546], ["Mg", 0.8226, 0.9783, 0.6617], ["O", 0.5097, 0.1509, 0.7203], ["Y", 0.5658, 0.0584, 0.7662], ["Y", 0.1709, 0.1948, 0.8797], ["O", 0.8124, 0.1478, 0.7987], ["Y", 0.4911, 0.5278, 0.8808], ["Y", 0.6787, 0.3863, 0.8089], ["Y", 0.7994, 0.4932, 0.6726], ["Mg", 0.0066, 0.3248, 0.944], ["Mg", 0.8524, 0.1062, 0.8839], ["O", 0.7616, 0.8076, 0.8934], ["Y", 0.6956, 0.6878, 0.935], ["Mg", 0.7452, 0.5031, 0.8755], ["O", 0.3272, 0.6788, 0.6403], ["O", 0.1782, 0.3547, 0.9618], ["Mg", 0.5729, 0.1518, 0.8672], ["O", 0.3302, 0.3482, 0.9127], ["O", 0.6641, 0.3242, 0.959], ["O", 0.5024, 0.999, 0.641], ["O", 0.0634, 0.7625, 0.7463], ["Y", 0.1889, 0.3672, 0.7278], ["Mg", 0.1755, 0.1929, 0.9436], ["Y", 0.9929, 0.3359, 0.6664], ["Mg", 0.3935, 0.7844, 0.8334], ["O", 0.6442, 0.4946, 0.9095], ["O", 0.0032, 0.0363, 0.9599], ["Mg", 0.3286, 0.973, 0.6571]]}, "definitions": "The barrier for holes is the channel's valence edge less the insulator's, and that for electrons is the insulator's conduction edge less the channel's. By our own rule, the glass's valence edge passes over one filled level for every 20 anions, which in oxides usually puts it 0.2 to 0.7 eV under the highest, and with nitrogen can put it further. Its conduction edge passes over up to as many empty levels that are spread over fewer than ten atoms.", "notes_on_the_results": {"known_limit": "Against 12 measured cases on GaN and SiC, ten of this method's conduction edges were within about 0.8 eV, as often high as low. MgO's was about 3 eV too low, and that of an oxide of Al and Ti 1.5 eV too high. So a change in the barrier for electrons between insulators was no better than predicting none. "}, "run_times": ["r²SCAN and HSE06 on the channel's crystal (4 atoms): 11 s on 16 vCPUs (Intel Xeon).", "melt, quench and vibrations of the glass with PET-MAD, 6 runs (110 atoms): 3,032 to 3,095 s each on 4 vCPUs (AMD EPYC).", "r²SCAN relaxation of the glass in the DFT code, 6 runs (110 atoms): 83 to 278 s each on 16 vCPUs (AMD EPYC, Intel Xeon).", "levels of the glass in the DFT code, once with HSE06 and twice with dielectric-dependent PBE0, 6 runs (110 atoms): 227 to 669 s each on 16 vCPUs (AMD EPYC, Intel Xeon).", "melt and quench of the insulator on the channel with PET-MAD, 10 runs (298 atoms): 686 to 2,311 s each on 16 vCPUs (AMD EPYC, Intel Xeon).", "r²SCAN relaxation of the stack in the DFT code, 10 runs (388 atoms): 307 to 519 s each on 16 vCPUs (AMD EPYC, Intel Xeon)."]}